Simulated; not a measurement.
{"reaction": "Ti(C5Me5)Cl3 → Ti(C5Me5)Cl2 + Cl", "what": "Loss of Cl from trichloro(pentamethylcyclopentadienyl)titanium as a radical, in the gas", "ligands": {"C5Me5": "pentamethylcyclopentadienyl"}, "about": "Each species is calculated as one uncharged molecule in vacuum, in its lowest form found, whatever its form in a real solid, liquid or vapour. Molecules are chosen to fill series, and some have never been made.", "series": ["Loss of X from Ti(C5Me5)X3 as a radical, in the gas", "Loss of Cl from TiCl3Z as a radical, in the gas"], "method": {"program": "The DFT code, in Gaussian basis sets, with all electrons and scalar relativity (X2C).", "structures": "Shapes, conformers and spins were searched with the learned potential OrbMol-v2. The lowest few of each spin were then relaxed in PBE0-D3(BJ), which also gave the harmonic vibrations. That used x2c-TZVPPall on C and H, and the energies' basis on other atoms.", "energies": "Single points on those structures, each with a search for lower electronic states, in x2c-TZVPPall (quadruple zeta from K on) with added diffuse functions, and with no counterpoise correction. Open shells are unrestricted, and so is a singlet where that lowers it. Each species has the spin that is lowest in ωB97M-V, which is the main method. ωB97M(2) is a double hybrid. Its second-order term can fail badly for a partly filled d shell, above all in the first row.", "CCSD(T)": "On restricted Hartree–Fock orbitals, in x2c-TZVPPall, plus MP2's change on going to x2c-QZVPPall with added diffuse functions. Hf to Hg instead have cc-pwCVTZ-PP and cc-pwCVQZ-PP, with core potentials. The valence is correlated, with any shells just under it, and the rest is frozen. It isn't extrapolated to a complete basis.", "thermal_terms": "An ideal gas at 1 bar, of rigid rotors with PBE0-D3(BJ)'s unscaled harmonic vibrations. The entropy of modes under about 100 cm⁻¹ is damped by Grimme's formula. Only one conformer counts, so entropies and free energies of floppy molecules are rough. All the methods share these terms, and the spin–orbit shift.", "charges_and_bond_orders": "Intrinsic charges and spin populations come from the DFT code's own form of intrinsic atomic orbitals, and bond orders are Wiberg–Mayer indices in similar orbitals.", "spin_orbit_coupling": "Only degenerate radicals' first-order lowering is counted, from their PBE0 orbitals, or for a free atom from the DFT code's built-in PBE atom."}, "check_against_measurements": "On 30 measured transition metals' bond enthalpies (nearly all to F, Cl or methyl, and none of them to Zr or Hf), ωB97M-V is off by a mean of 18 kJ/mol (4.8%), and passes the marks that were set beforehand. Its changes between like molecules are 23% off, and 47 of the 49 clear ones have the right sign. The other methods' mean errors are PBE0-D3(BJ) 3.7%, r²SCAN-D4 6.2%, ωB97M(2) 5.3%, CCSD(T) 3.8% on 25. CCSD(T)'s leaves out 1 case with a free Cu atom or opposed spins, withheld by a rule made after this check showed that such values can be far off.", "check_of_the_search": "Of 139 random reactions that were searched again, with 2.5 times the effort and other random starts, 0 of 263 species and 2 of 32 saddles came out over 4 kJ/mol lower. The largest fall in a barrier was 41 kJ/mol (13%). The reaction enthalpies moved by a mean of 0.1 kJ/mol (0.04%). That leaves out 1 whose repeat hadn't ended.", "products_less_reactants": {"enthalpy_at_298_K_kJ_per_mol": {"ωB97M-V": 352.8, "PBE0-D3(BJ)": 363.5, "r²SCAN-D4": 393.7, "ωB97M(2)": 383.2, "CCSD(T)": 375.1}, "agreement": "The 5 values agree on its sign. They span 41 kJ/mol, or 12% of ωB97M-V's.", "its_parts_kJ_per_mol": {"ωB97M-V electronic energy": 359.8, "spin–orbit shift": -3.7, "PBE0-D3(BJ) zero-point energy": -6.4, "heating to 298 K": 3.1}, "PBE0-D3(BJ)_entropy_at_298_K_J_per_mol_K": 149, "ωB97M-V_Gibbs_energy_at_1_bar_kJ_per_mol": {"298 K": 308, "500 K": 279, "700 K": 250}, "D3(BJ)_dispersion's_part_of_PBE0's_value_kJ_per_mol": 16.7}, "the_broken_bond_in_PBE0-D3(BJ)": {"ligand": "Cl", "distances_Å": {"Ti–Cl": 2.226}, "bond_order": 0.92, "relaxed_force_constant_N_per_m": 206, "ligand's_intrinsic_charge_e": -0.39, "ligand's_Bader_charge_e": -0.59, "electronic_energy_to_part_the_unrelaxed_fragments_kJ_per_mol": 414, "their_relaxation_afterwards_kJ_per_mol": {"the rest": -43, "the ligand": 0}}, "ceilings_on_the_rate": {"method": "A rough ceiling, as no path was searched: the equilibrium constant, times the rate at which the two products would rejoin if every collision of hard spheres 5 Å across did so, and at most kT/h. A barrier to rejoining, a change of spin or the need to line up makes the real rate lower, perhaps by powers of ten. It's the forward rate alone, in the high-pressure limit, so a small molecule at a reactor's pressure can be far slower, and a surface far faster. The rates aren't checked against measurements, and an error of 10 kJ/mol changes one 8-fold at 300 °C. The methods share their entropies, whose error can be tenfold too, and isn't in the spread.", "200 °C": {"log10_of_the_rate_per_s": {"ωB97M-V": -21.4, "PBE0-D3(BJ)": -22.6, "r²SCAN-D4": -25.9, "ωB97M(2)": -24.8, "CCSD(T)": -23.9}, "spread_across_methods_in_powers_of_ten": 4.5, "in_ωB97M-V": {"set_by": "the products' parting", "ΔH_kJ_per_mol": 353, "log10_of_the_prefactor_of_exp(−ΔH/RT)_per_s": 17.5}}, "300 °C": {"log10_of_the_rate_per_s": {"ωB97M-V": -14.7, "PBE0-D3(BJ)": -15.7, "r²SCAN-D4": -18.4, "ωB97M(2)": -17.4, "CCSD(T)": -16.7}, "spread_across_methods_in_powers_of_ten": 3.7, "in_ωB97M-V": {"set_by": "the products' parting", "ΔH_kJ_per_mol": 353, "log10_of_the_prefactor_of_exp(−ΔH/RT)_per_s": 17.5}}, "400 °C": {"log10_of_the_rate_per_s": {"ωB97M-V": -10.0, "PBE0-D3(BJ)": -10.8, "r²SCAN-D4": -13.1, "ωB97M(2)": -12.3, "CCSD(T)": -11.7}, "spread_across_methods_in_powers_of_ten": 3.2, "in_ωB97M-V": {"set_by": "the products' parting", "ΔH_kJ_per_mol": 353, "log10_of_the_prefactor_of_exp(−ΔH/RT)_per_s": 17.4}}}, "species": [{"species": "Ti(C5Me5)Cl3", "name": "trichloro(pentamethylcyclopentadienyl)titanium", "formula": "C10H15Cl3Ti", "spin": "singlet", "starts_relaxed": {"by the learned potential": 24, "by DFT, until clearly higher": 1}, "in_PBE0-D3(BJ)": {"bonds_to_the_centre": [{"ligand": "C5Me5", "count": 1, "binds": "by 5 of its 5 possible donor atoms", "distances_Å": {"Ti–C": [2.336, 2.339, 2.35, 2.35, 2.352]}, "sum_of_those_bonds'_orders": 1.38, "ligand's_intrinsic_charge_e": -0.03}, {"ligand": "Cl", "count": 3, "distances_Å": {"Ti–Cl": 2.225}, "bond_order": 0.92, "relaxed_force_constant_N_per_m": 206, "ligand's_intrinsic_charge_e": -0.39}], "angles_degrees": {"C5Me5–Ti–Cl": [115], "Cl–Ti–Cl": [103, 104]}, "centre's_charge_e": {"intrinsic": 1.18, "Bader": 1.96}, "dipole_moment_D": 5.83, "highest_filled_level_eV": -7.15, "orbital_gap_eV": 4.72, "zero_point_energy_kJ_per_mol": 598.2, "entropy_at_298_K_J_per_mol_K": 573, "strongest_harmonic_infrared_bands_[cm⁻¹,km/mol]": [[439, 159], [477, 102], [1485, 40], [1547, 40], [3050, 93]], "atoms_Å": "Ti 0.000 0.000 0.000; C 0.033 3.278 0.717; C -0.089 2.300 -0.398; C -1.298 1.743 -0.896; C -2.674 2.086 -0.451; C -0.970 0.865 -1.958; C -1.946 0.127 -2.802; C 0.442 0.882 -2.121; C 1.219 0.120 -3.136; C 0.982 1.787 -1.173; C 2.405 2.206 -1.082; H 0.008 4.302 0.333; H 0.972 3.150 1.257; H -0.779 3.168 1.433; H -2.687 2.437 0.579; H -3.344 1.229 -0.516; H -3.082 2.878 -1.085; H -1.496 -0.752 -3.260; H -2.313 0.777 -3.602; H -2.808 -0.206 -2.224; H 0.707 -0.796 -3.423; H 1.365 0.723 -4.037; H 2.205 -0.154 -2.760; H 2.578 3.058 -1.746; H 3.081 1.406 -1.377; H 2.672 2.508 -0.071; Cl -1.350 0.120 1.765; Cl 2.018 -0.215 0.908; Cl -0.408 -2.016 -0.851"}}, {"species": "Ti(C5Me5)Cl2", "name": "dichloro(pentamethylcyclopentadienyl)titanium", "formula": "C10H15Cl2Ti", "spin": "doublet", "⟨S²⟩_in_ωB97M-V": 0.754, "starts_relaxed": {"by the learned potential": 24, "by DFT, until clearly higher": 1}, "in_PBE0-D3(BJ)": {"bonds_to_the_centre": [{"ligand": "C5Me5", "count": 1, "binds": "by 5 of its 5 possible donor atoms", "distances_Å": {"Ti–C": [2.308, 2.309, 2.312, 2.337, 2.337]}, "sum_of_those_bonds'_orders": 1.3, "ligand's_intrinsic_charge_e": -0.2}, {"ligand": "Cl", "count": 2, "distances_Å": {"Ti–Cl": 2.248}, "bond_order": 0.84, "relaxed_force_constant_N_per_m": 197, "ligand's_intrinsic_charge_e": -0.48}], "angles_degrees": {"C5Me5–Ti–Cl": [121, 123], "Cl–Ti–Cl": [116]}, "centre's_charge_e": {"intrinsic": 1.14, "Bader": 1.71}, "centre's_intrinsic_spin_population": 1.06, "dipole_moment_D": 4.78, "highest_filled_level_eV": -6.13, "orbital_gap_eV": 4.09, "zero_point_energy_kJ_per_mol": 591.8, "entropy_at_298_K_J_per_mol_K": 557, "strongest_harmonic_infrared_bands_[cm⁻¹,km/mol]": [[447, 100], [477, 104], [1042, 32], [3046, 124], [3143, 36]], "atoms_Å": "Ti 0.000 0.000 0.000; C -1.869 -2.655 0.859; C -1.571 -1.677 -0.226; C -0.634 -1.850 -1.280; C 0.253 -3.030 -1.479; C -0.695 -0.707 -2.115; C 0.116 -0.480 -3.344; C -1.671 0.177 -1.583; C -2.092 1.482 -2.168; C -2.230 -0.435 -0.428; C -3.355 0.101 0.388; H -2.701 -3.308 0.575; H -2.150 -2.154 1.786; H -1.012 -3.294 1.072; H -0.238 -3.776 -2.111; H 1.190 -2.748 -1.959; H 0.501 -3.513 -0.534; H 0.285 0.582 -3.525; H 1.091 -0.960 -3.273; H -0.396 -0.886 -4.221; H -2.392 2.191 -1.395; H -2.946 1.349 -2.840; H -1.291 1.941 -2.748; H -4.312 -0.244 -0.015; H -3.292 -0.226 1.425; H -3.367 1.191 0.391; Cl 2.193 -0.208 -0.450; Cl -0.517 1.262 1.783"}}, {"species": "Cl", "name": "chlorine atom", "formula": "Cl", "smiles": "[Cl]", "spin": "doublet", "⟨S²⟩_in_ωB97M-V": 0.752}], "run_times": ["search over shapes, conformers and spins, with the learned potential OrbMol-v2, 2 runs (28 to 29 atoms): 119 to 201 s each on 4 vCPUs (AMD EPYC).", "PBE0-D3(BJ) relaxations and vibrations, in the DFT code, 2 runs (28 to 29 atoms): 459 to 629 s each on 16 vCPUs (AMD EPYC, Intel Xeon).", "single points in four functionals, with PBE0's charges and bond orders, in the DFT code, 2 runs (28 to 29 atoms): 279 to 773 s each on 16 vCPUs (AMD EPYC, Intel Xeon).", "PBE0-D3(BJ) relaxations and vibrations, in the DFT code (1 atoms): 5 s on 4 vCPUs (Intel Xeon).", "single points in four functionals, with PBE0's charges and bond orders, in the DFT code (1 atoms): 7 s on 4 vCPUs (Intel Xeon).", "CCSD(T) in a triple-zeta basis, and MP2 in a quadruple-zeta one, in the DFT code, 2 runs (28 to 29 atoms): 101 to 386 s each on one H200.", "CCSD(T) in a triple-zeta basis, and MP2 in a quadruple-zeta one, in the DFT code (1 atoms): 4 s on 4 vCPUs (AMD EPYC).", "PBE0-D3(BJ) single points of the two unrelaxed fragments, in the DFT code (28 atoms): 71 s on 8 vCPUs (AMD EPYC)."]}